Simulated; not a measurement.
{"material": "amorphous SiO₂/largely crystalline HfO₂ with an oxide layer of 50% In and 50% Zr", "family": "dipole layers between amorphous silica and largely crystalline hafnia", "design": {"dopant": "Zr", "codopant": "In", "share": 50}, "added_cations_1e14_per_cm2": {"In": 3.63, "Zr": 3.63}, "method": "Learned potentials made this structure. NEP89 quenched the two films, and PET-MAD relaxed them, and then, with every mass set to 25 u, melted the middle of the stack at 5000 K, held it at 3200 K for 4.5 ps, cooled it to 1400 K in 9 ps and then to 100 K, and relaxed it. r²SCAN at 500 eV (PAW, Γ point, dipole correction) then relaxed it for up to 12 steps, towards 0.12 eV/Å. Atoms tagged 0 stayed where the potentials put them, and those tagged 2 moved as one body. The undoped stacks' and crystalline oxides' values were calculated beforehand in the DFT code, with the same PAW files. A threshold shift is the vacuum step of a blank, which is the same stack with a layer of HfO₂, less this stack's.", "check_against_measurements": "This method missed its check: for six elements, differences between mean shifts were 0.32 V off, where 0.25 was allowed and predicting no change gives 0.44. That supports a large change's direction, and not its size. The other quantities are unchecked. No measured shift was compared for In. No measured shift was compared for Zr.", "limits": "There is no silicon channel, gate metal or fixed charge, and the layer was put at the interface by hand. The potentials have no explicit long-range electrostatics. PET-MAD's energies favour large dipoles more than r²SCAN's do, so it probably exaggerates differences between layers. The slab's free faces can set its gap. The melt's height is fixed by an assumed volume for each oxide, which the added thickness mostly repeats.", "note": "This is one small glass. Its step scatters from glass to glass by 0.6 to 1.2 V, depending on the layer, so only the mean of many is a prediction. A state's shares are as the DFT code divides it among the atoms, and another division would give other shares.", "zero_of_the_shifts": "The blank only adds HfO₂ to HfO₂, which should shift nothing, yet its vacuum step lies 0.26 ± 0.05 V from that of the stack with no layer, for an unknown cause. So the zero of these shifts is unsure by about that much, and those from the blank were mostly more negative than the measured ones. This layer's mean shift is negative from the blank and positive from the stack with no layer, so the calculation doesn't show which way it moves a threshold.", "threshold_shift_of_all_cells_V": {"mean": -0.121, "standard_error": 0.066, "cells": 128, "mean_from_the_stack_with_no_layer": 0.144}, "r2SCAN": {"vacuum_step_hafnia_less_silica_eV": -2.014, "slab_gap_eV": 2.653, "highest_filled_state_shares": {"O": 0.95, "Si": 0.01, "Hf": 0.02, "Zr": 0.02, "In": 0.0}, "lowest_empty_state_shares": {"O": 0.51, "Si": 0.0, "Hf": 0.09, "Zr": 0.0, "In": 0.4}, "threshold_shift_V": 0.422, "largest_force_left_eV_per_angstrom": 0.103, "dopants": {"In": {"effective_coordination_number": 4.35, "oxygen_bond_angstrom": 2.106, "share_of_its_oxygens_on_Si": 0.28, "share_of_its_oxygens_on_Hf": 0.78}, "Zr": {"effective_coordination_number": 4.94, "oxygen_bond_angstrom": 2.071, "share_of_its_oxygens_on_Si": 0.24, "share_of_its_oxygens_on_Hf": 0.76}}, "Si_O_Si_bridges": 41, "oxygens_on_one_Si": 14, "O_O_bonds": 0}, "structure_from_the_learned_potentials": {"cell_angstrom": [10.5, 10.5, 29.0], "elements": "O O O Si O Si O Si O O O Si Si O Si O Si O O Si O O O Si Si O O O Si Si O Si O Si O Si O Si O Si O O Si O Si O O O O Si O O O O O O O O O O Si O Si O Si O O O O O Si O O O O O Hf O Hf Hf Hf Hf O O O O Hf O O Hf O O Hf O O Hf O O Hf O O O Hf O O O O Hf O Hf Hf O O O Hf O Hf O Hf O Hf O O Hf O O O O O O O O O O Hf Hf O Hf O Hf O O Hf O O O Zr O O Zr O O O O Zr In O O Zr O In O O O In In", "tags": "0001011001011100000101101101110001101010100110110100101011000011010100011111211122112121222222122211211121212212221112121112222121121121221221121111111111111111111111", "positions_angstrom": [[5.747, 2.725, 7.651], [1.735, 3.892, 5.682], [0.318, 4.396, 7.829], [6.328, 2.999, 9.168], [6.294, 5.914, 7.511], [6.225, 6.397, 11.428], [2.381, 4.112, 9.661], [0.259, 4.372, 6.202], [9.318, 0.576, 5.421], [7.484, 9.416, 16.141], [5.131, 6.697, 5.415], [9.516, 8.544, 11.194], [0.993, 4.798, 9.247], [8.502, 1.307, 12.256], [8.843, 1.992, 6.081], [10.344, 5.91, 5.798], [7.461, 5.685, 8.613], [9.013, 8.357, 6.061], [1.593, 8.544, 7.785], [2.807, 9.045, 11.394], [6.5, 4.325, 5.46], [6.11, 9.253, 9.351], [10.308, 9.873, 11.956], [5.953, 2.95, 6.062], [0.997, 7.983, 9.194], [6.061, 7.962, 11.824], [3.918, 0.04, 8.648], [10.424, 4.254, 10.39], [7.43, 7.773, 16.107], [4.551, 9.045, 8.929], [9.634, 3.344, 5.591], [9.035, 6.769, 6.263], [1.346, 0.962, 8.453], [0.341, 3.749, 11.874], [7.2, 5.673, 12.468], [6.416, 5.857, 5.882], [9.947, 8.093, 9.705], [2.049, 9.017, 6.302], [3.665, 2.806, 12.84], [10.226, 0.905, 8.484], [7.013, 6.42, 9.976], [4.352, 7.884, 7.754], [3.193, 3.701, 6.41], [1.3, 6.401, 9.258], [6.502, 9.244, 10.952], [0.735, 9.336, 5.445], [1.61, 8.978, 10.296], [4.754, 5.73, 11.43], [9.304, 1.963, 7.65], [6.935, 1.506, 11.781], [8.743, 6.346, 7.835], [9.842, 10.011, 7.757], [1.738, 4.514, 12.237], [4.4, 3.028, 5.497], [8.104, 9.216, 10.98], [3.531, 5.275, 6.891], [5.028, 3.412, 9.995], [3.835, 1.299, 14.924], [7.236, 1.981, 5.746], [2.794, 10.474, 6.41], [9.833, 9.723, 6.157], [7.792, 6.409, 5.307], [9.897, 0.927, 11.573], [6.313, 2.452, 12.945], [3.943, 6.858, 6.518], [9.755, 0.985, 9.993], [7.516, 4.09, 8.93], [9.778, 7.438, 12.36], [2.828, 7.73, 5.704], [3.059, 2.506, 7.533], [2.815, 0.906, 7.762], [6.107, 0.097, 11.761], [1.991, 0.417, 17.097], [10.31, 4.525, 17.039], [0.384, 8.189, 15.42], [4.197, 4.709, 14.563], [0.52, 5.648, 23.262], [8.169, 4.33, 14.912], [5.157, 2.851, 14.493], [0.342, 7.534, 19.555], [2.27, 8.313, 22.158], [7.518, 5.649, 23.262], [9.527, 0.217, 18.0], [5.912, 7.21, 15.854], [7.52, 6.902, 21.679], [4.264, 6.3, 18.368], [9.269, 8.312, 22.161], [1.264, 2.857, 14.64], [7.517, 4.178, 21.875], [5.766, 3.062, 22.164], [0.518, 9.428, 21.875], [9.267, 4.501, 23.69], [7.52, 0.397, 23.268], [7.517, 1.651, 21.687], [6.238, 1.712, 15.997], [0.519, 0.396, 23.269], [5.773, 9.75, 23.69], [2.269, 4.499, 23.692], [3.904, 1.866, 19.63], [7.246, 4.703, 18.808], [7.521, 9.43, 21.871], [0.197, 5.562, 14.75], [9.178, 4.175, 18.698], [5.846, 8.152, 19.945], [5.764, 1.694, 23.641], [2.507, 7.948, 12.549], [2.267, 6.942, 23.63], [4.09, 8.432, 19.032], [5.768, 6.944, 23.632], [4.017, 5.649, 23.26], [8.757, 5.782, 13.649], [4.015, 4.176, 21.872], [9.267, 9.748, 23.693], [9.27, 1.692, 23.641], [4.571, 5.912, 16.295], [0.478, 8.296, 17.747], [7.91, 0.766, 16.634], [2.266, 1.689, 23.643], [0.667, 6.478, 16.588], [5.766, 4.503, 23.686], [2.308, 1.358, 13.509], [5.553, 2.911, 19.933], [2.476, 3.271, 19.957], [2.266, 3.059, 22.167], [0.518, 6.901, 21.677], [4.019, 6.902, 21.677], [2.271, 9.747, 23.688], [8.332, 7.251, 14.886], [9.271, 6.942, 23.634], [3.955, 10.461, 19.099], [8.304, 2.862, 17.283], [0.518, 1.649, 21.685], [1.257, 10.417, 14.475], [2.308, 8.126, 20.009], [9.267, 3.061, 22.166], [6.328, 3.063, 17.931], [4.016, 1.65, 21.685], [5.771, 8.313, 22.158], [9.246, 2.565, 19.929], [4.021, 0.396, 23.268], [4.023, 9.429, 21.874], [9.237, 8.808, 20.061], [8.642, 0.556, 19.714], [0.519, 4.176, 21.875], [9.707, 4.002, 12.95], [5.554, 4.222, 16.54], [0.392, 10.05, 16.396], [7.08, 0.918, 18.615], [7.008, 1.927, 10.197], [9.774, 3.363, 15.371], [9.568, 1.2, 15.572], [8.02, 7.219, 17.502], [4.338, 2.182, 17.724], [2.819, 0.021, 12.074], [3.674, 4.117, 11.186], [2.131, 4.744, 14.287], [2.519, 6.116, 16.005], [1.33, 5.96, 18.617], [3.904, 0.358, 16.817], [4.004, 8.598, 10.393], [0.828, 8.538, 13.495], [0.588, 2.027, 11.991], [4.139, 8.89, 17.102], [9.424, 6.002, 19.588], [7.458, 6.853, 19.434], [2.995, 5.233, 19.557]]}, "structure_after_r2SCAN": {"cell_angstrom": [10.5, 10.5, 29.0], "elements": "O O O Si O Si O Si O O O Si Si O Si O Si O O Si O O O Si Si O O O Si Si O Si O Si O Si O Si O Si O O Si O Si O O O O Si O O O O O O O O O O Si O Si O Si O O O O O Si O O O O O Hf O Hf Hf Hf Hf O O O O Hf O O Hf O O Hf O O Hf O O Hf O O O Hf O O O O Hf O Hf Hf O O O Hf O Hf O Hf O Hf O O Hf O O O O O O O O O O Hf Hf O Hf O Hf O O Hf O O O Zr O O Zr O O O O Zr In O O Zr O In O O O In In", "tags": "0001011001011100000101101101110001101010100110110100101011000011010100011111211122112121222222122211211121212212221112121112222121121121221221121111111111111111111111", "positions_angstrom": [[5.747, 2.725, 7.651], [1.735, 3.892, 5.682], [0.318, 4.396, 7.829], [6.336, 3.0, 9.155], [6.294, 5.914, 7.511], [6.21, 6.431, 11.392], [2.371, 4.104, 9.608], [0.259, 4.372, 6.202], [9.318, 0.576, 5.421], [7.457, 9.548, 15.952], [5.131, 6.697, 5.415], [9.524, 8.572, 11.13], [0.978, 4.798, 9.238], [8.496, 1.327, 12.24], [8.843, 1.992, 6.081], [10.344, 5.91, 5.798], [7.461, 5.685, 8.613], [9.013, 8.357, 6.061], [1.593, 8.544, 7.785], [2.838, 9.054, 11.384], [6.5, 4.325, 5.46], [6.117, 9.273, 9.334], [10.303, 9.893, 11.926], [5.953, 2.95, 6.062], [0.994, 7.978, 9.183], [6.07, 7.992, 11.81], [3.918, 0.04, 8.648], [10.397, 4.243, 10.359], [7.419, 7.908, 15.919], [4.561, 9.05, 8.913], [9.634, 3.344, 5.591], [9.035, 6.769, 6.263], [1.346, 0.962, 8.453], [0.327, 3.756, 11.84], [7.161, 5.674, 12.431], [6.416, 5.857, 5.882], [9.936, 8.143, 9.633], [2.049, 9.017, 6.302], [3.682, 2.864, 12.751], [10.226, 0.905, 8.484], [7.023, 6.446, 9.959], [4.352, 7.884, 7.754], [3.193, 3.701, 6.41], [1.276, 6.397, 9.268], [6.509, 9.268, 10.93], [0.735, 9.336, 5.445], [1.607, 8.922, 10.328], [4.726, 5.802, 11.349], [9.304, 1.963, 7.65], [6.937, 1.522, 11.742], [8.743, 6.346, 7.835], [9.842, 10.011, 7.757], [1.72, 4.541, 12.154], [4.4, 3.028, 5.497], [8.108, 9.241, 10.956], [3.531, 5.275, 6.891], [5.055, 3.438, 9.993], [3.868, 1.382, 14.822], [7.236, 1.981, 5.746], [2.794, 10.474, 6.41], [9.833, 9.723, 6.157], [7.792, 6.409, 5.307], [9.886, 0.943, 11.557], [6.324, 2.518, 12.86], [3.943, 6.858, 6.518], [9.745, 0.996, 9.984], [7.516, 4.09, 8.93], [9.814, 7.437, 12.256], [2.828, 7.73, 5.704], [3.059, 2.506, 7.533], [2.815, 0.906, 7.762], [6.109, 0.117, 11.746], [2.015, 0.51, 16.992], [10.359, 4.621, 16.894], [0.309, 8.297, 15.325], [4.192, 4.819, 14.416], [0.55, 5.763, 23.095], [8.204, 4.482, 14.873], [5.162, 2.956, 14.389], [0.377, 7.651, 19.405], [2.301, 8.428, 21.99], [7.549, 5.764, 23.095], [9.53, 0.332, 17.858], [5.908, 7.343, 15.66], [7.551, 7.016, 21.511], [4.295, 6.412, 18.204], [9.3, 8.427, 21.993], [1.303, 2.943, 14.544], [7.548, 4.292, 21.707], [5.797, 3.176, 21.997], [0.549, 9.542, 21.707], [9.298, 4.616, 23.522], [7.551, 0.511, 23.101], [7.548, 1.765, 21.519], [6.276, 1.855, 15.862], [0.55, 0.51, 23.101], [5.804, 9.864, 23.522], [2.3, 4.614, 23.524], [3.941, 1.98, 19.459], [7.278, 4.829, 18.628], [7.552, 9.545, 21.704], [0.218, 5.695, 14.61], [9.207, 4.281, 18.527], [5.88, 8.273, 19.79], [5.794, 1.808, 23.473], [2.578, 7.989, 12.58], [2.298, 7.056, 23.462], [4.118, 8.537, 18.885], [5.799, 7.059, 23.464], [4.048, 5.764, 23.093], [8.758, 5.87, 13.548], [4.046, 4.29, 21.704], [9.298, 9.862, 23.525], [9.301, 1.806, 23.473], [4.577, 6.051, 16.118], [0.54, 8.425, 17.619], [7.915, 0.868, 16.483], [2.297, 1.804, 23.475], [0.675, 6.588, 16.459], [5.797, 4.618, 23.519], [2.342, 1.41, 13.431], [5.578, 3.036, 19.766], [2.506, 3.38, 19.796], [2.297, 3.173, 22.0], [0.549, 7.015, 21.509], [4.05, 7.016, 21.509], [2.302, 9.862, 23.52], [8.312, 7.389, 14.692], [9.302, 7.057, 23.467], [4.006, 10.565, 18.952], [8.342, 2.96, 17.152], [0.549, 1.764, 21.518], [1.294, 10.476, 14.389], [2.336, 8.258, 19.856], [9.298, 3.176, 21.998], [6.351, 3.197, 17.765], [4.046, 1.765, 21.517], [5.802, 8.428, 21.99], [9.268, 2.68, 19.776], [4.052, 0.511, 23.1], [4.054, 9.544, 21.706], [9.259, 8.917, 19.899], [8.644, 0.676, 19.564], [0.55, 4.29, 21.707], [9.704, 4.015, 12.931], [5.542, 4.351, 16.39], [0.404, 10.16, 16.29], [7.088, 1.022, 18.462], [7.011, 1.905, 10.153], [9.794, 3.44, 15.239], [9.575, 1.296, 15.425], [8.022, 7.369, 17.315], [4.36, 2.294, 17.561], [2.835, 0.054, 12.007], [3.672, 4.171, 11.116], [2.131, 4.848, 14.179], [2.528, 6.255, 15.872], [1.361, 6.074, 18.471], [3.926, 0.441, 16.695], [4.013, 8.593, 10.372], [0.841, 8.576, 13.42], [0.578, 2.047, 11.958], [4.148, 8.972, 16.962], [9.448, 6.128, 19.395], [7.489, 6.978, 19.25], [3.029, 5.332, 19.379]]}, "run_times": ["melt and quench of 2 cells with the learned potential PET-MAD, 64 runs (166 atoms): 2,356 to 4,833 s each on 4 vCPUs (AMD EPYC, Intel Xeon).", "r²SCAN relaxation, 128 runs (166 atoms): 92 to 1,070 s each on 16 vCPUs (AMD EPYC, Intel Xeon).", "HSE06 single point, 4 runs (166 atoms): 469 to 972 s each on 16 vCPUs (AMD EPYC, Intel Xeon)."]}